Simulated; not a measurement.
{"formula": "Er2Al", "space_group": "Pnma", "property": "Bader charges", "method": {"name": "r²SCAN, with Bader's analysis of the density", "program": "our DFT code", "known_error": "In our tests on ten compounds of lanthanides with 4f in the core, our DFT code's charge on the lanthanide was 0.03 to 0.08 e higher than VASP's, and no other element's differed by more."}, "notes": ["Sites are numbered by element in the order of the structure's list, and are given only where an element's atoms differ by 0.05 e or more.", "A Bader charge is not an oxidation state: in a salt it's usually smaller, and in an alloy it also counts how the atoms share the space.", "Our own script averages the atoms' charges, and gives any maximum of the density on a bond between two like atoms of a non-metal or metalloid to those atoms.", "Electrons between the atoms, as in an electride, count as an atom's unless the density has a maximum there.", "The remaining notes are on the crystal's structure and ground state.", "Er is calculated as trivalent, with its 4f electrons held in the core, so their moment and levels are left out. Its PAW file is pslibrary's, regenerated with an added f projector that was set by agreement with VASP."], "caution": "The crystal's structure or ground state is in some doubt; see the notes after the results.", "structure": {"cell": {"a": 6.48, "b": 5.033, "c": 9.314}, "sites": [["Er", "4c", 0.0264, 0.25, 0.2103], ["Er", "4c", 0.1896, 0.25, 0.5727], ["Al", "4c", 0.2103, 0.25, 0.8966]], "relaxed_in": "r²SCAN", "starting_structure": "a calculated one from the Materials Project"}, "values": {"mean_charges_e": {"Er": 1.02, "Al": -2.04}, "charges_of_unlike_sites_e": {"Er1": 0.96, "Er2": 1.08}, "mean_basin_volumes_Å3": {"Er": 20.8, "Al": 34.4}}, "ground_state": {"method": "r²SCAN", "program": "our DFT code", "energy_above_hull_meV_per_atom": 0, "magnetic_order_without_4f_moments": "none"}, "notes_on_the_results": {"notes": ["The remaining notes are on the crystal's structure and ground state.", "Learned potentials relaxed some other structures of this formula and put them higher, and DFT didn't calculate them, so one may still be lower."]}, "run_times": {"this_property": ["Our DFT code, r²SCAN single point with Bader charges (12 atoms, 320 k-points): 14 s on 16 vCPUs (AMD EPYC)."]}}